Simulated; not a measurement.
{"formula": "Sc8CP3S4", "space_group": "R-3m", "property": "Bader charges", "method": {"name": "r²SCAN, with Bader's analysis of the density", "program": "our DFT code", "known_error": "In our tests on over 100 crystals, our DFT code's and VASP's mean charges of an element differed by 0.01 e in the median, and by about 0.3 e at most, in perchlorates, where our DFT code's match a calculation with all the electrons."}, "notes": ["Sites are numbered by element in the order of the structure's list, and are given only where an element's atoms differ by 0.05 e or more.", "A Bader charge is not an oxidation state: in a salt it's usually smaller, and in an alloy it also counts how the atoms share the space.", "Our own script averages the atoms' charges, and gives any maximum of the density on a bond between two like atoms of a non-metal or metalloid to those atoms.", "Electrons between the atoms, as in an electride, count as an atom's unless the density has a maximum there."], "values": {"mean_charges_e": {"Sc": 1.71, "C": -2.23, "P": -1.84, "S": -1.48}, "charges_of_unlike_sites_e": {"S1": -1.41, "S2": -1.5}, "mean_basin_volumes_Å3": {"Sc": 10.4, "C": 19.9, "P": 25.8, "S": 25.1}}, "structure": {"cell": {"a": 7.335, "c": 18.099}, "sites": [["Sc", "6c", 0, 0, 0.2528], ["Sc", "18h", 0.1553, 0.8447, 0.0754], ["C", "3a", 0, 0, 0], ["P", "9e", 0.5, 0, 0], ["S", "3b", 0, 0, 0.5], ["S", "9d", 0.5, 0, 0.5]], "relaxed_in": "r²SCAN", "starting_structure": "a calculated one from the Alexandria database"}, "ground_state": {"method": "r²SCAN", "program": "our DFT code", "energy_above_hull_meV_per_atom": 28, "magnetic_order": "none"}, "run_times": {"this_property": ["Our DFT code, r²SCAN single point with Bader charges (16 atoms, 9×9×9 k-mesh): 20 s on 16 vCPUs (AMD EPYC)."]}}